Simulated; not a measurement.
{"formula": "Sr2Pd2Al", "space_group": "Fdd2", "property": "phonon spectrum", "method": {"name": "harmonic phonons by finite displacements in r²SCAN", "program": "The DFT code for the forces and phonopy 4.13 for the interpolation, with our own scripts for the force constants and sums", "known_error": "In our tests on crystals that r²SCAN makes metals without moments, the entropy at 298 K was typically 2% from the measured one and at worst 13% too low (13 crystals), the highest optical frequency at Γ, without any longitudinal shift, typically 4% and at worst 14% (14), and the zone's boundary wasn't tested."}, "notes": ["The force constants are from frozen waves at 5 distinct wavevectors, on a superlattice that is at least 12 Å across.", "The electrons are smeared by 0.15 eV, which weakens any anomaly that comes from the Fermi surface.", "The sums over the modes are given whether or not the crystal survives to each temperature, and leave out anharmonicity, thermal expansion and the electrons' part.", "The k-points can move a metal's low modes far: in our tests a denser mesh raised one by half in one metal, and made a large imaginary one real in another.", "An instability that the Fermi surface causes between the calculated wavevectors could be missed, as could a weak one to a uniform strain.", "The Debye temperature is that of a Debye spectrum with the same mean frequency, and can lie far from the usual one, which rests on the sound waves.", "The dispersion's lines are in the reciprocal axes of the conventional cell, and run from Γ up to the wave that doubles the primitive cell. A point with * is interpolated, which is least sure for the lowest branches, and can make a real mode imaginary.", "Wavevectors q are in the reciprocal axes of the conventional cell. After ≡ comes the shortest equivalent one."], "values": {"has_imaginary_modes": false, "highest_frequency_cm-1": 309, "optical_frequencies_at_gamma_cm-1": [67, 68, 72, 74, 89, 90, 90, 93, 94, 97, 102, 103, 106, 108, 110, 116, 124, 130, 131, 132, 134, 194, 197, 225, 233, 289, 309], "frequencies_at_zone_boundary_cm-1": {"q = (0, 1, 0)": [40, 40, 48, 48, 68, 68, 83, 83, 86, 86, 96, 96, 98, 98, 104, 104, 108, 108, 114, 114, 128, 128, 134, 134, 196, 196, 228, 228, 296, 296], "q = (1, 0, 0)": [54, 54, 67, 67, 72, 72, 77, 77, 83, 83, 92, 92, 94, 94, 106, 106, 109, 109, 116, 116, 127, 127, 132, 132, 196, 196, 228, 228, 296, 296], "q = (1/2, 1/2, 1/2)": [55, 59, 60, 68, 69, 75, 77, 77, 83, 87, 90, 91, 95, 99, 102, 105, 108, 111, 117, 124, 125, 128, 132, 135, 198, 199, 228, 230, 292, 302], "q = (0, 0, 1) ≡ (1, 1, 0)": [58, 58, 60, 60, 68, 68, 75, 75, 80, 80, 87, 87, 101, 101, 110, 110, 112, 112, 117, 117, 125, 125, 131, 131, 201, 201, 230, 230, 294, 294]}, "dispersion_cm-1": {"(ζ, 0, 0)": {"ζ = 0": [0, 0, 0, 67, 68, 72, 74, 89, 89, 90, 93, 94, 97, 102, 103, 106, 108, 110, 116, 124, 130, 131, 132, 134, 194, 197, 225, 233, 289, 309], "ζ = 1/2*": [30, 38, 55, 69, 69, 72, 75, 81, 82, 87, 91, 91, 96, 102, 103, 103, 107, 117, 117, 125, 127, 127, 130, 132, 195, 197, 227, 231, 291, 305], "ζ = 1": [54, 54, 67, 67, 72, 72, 77, 77, 83, 83, 92, 92, 94, 94, 106, 106, 109, 109, 116, 116, 127, 127, 132, 132, 196, 196, 228, 228, 296, 296]}, "(0, ζ, 0)": {"ζ = 0": [0, 0, 0, 67, 68, 72, 74, 89, 89, 90, 93, 94, 97, 102, 103, 106, 108, 110, 116, 124, 130, 131, 132, 134, 194, 197, 225, 233, 289, 309], "ζ = 1/2*": [21, 24, 40, 57, 66, 70, 77, 86, 87, 90, 94, 98, 98, 100, 100, 106, 108, 114, 116, 120, 123, 132, 133, 134, 194, 197, 226, 231, 290, 305], "ζ = 1": [40, 40, 48, 48, 68, 68, 83, 83, 86, 86, 96, 96, 98, 98, 104, 104, 108, 108, 114, 114, 128, 128, 134, 134, 196, 196, 228, 228, 296, 296]}, "(0, 0, ζ)": {"ζ = 0": [0, 0, 0, 67, 68, 72, 74, 89, 89, 90, 93, 94, 97, 102, 103, 106, 108, 110, 116, 124, 130, 131, 132, 134, 194, 197, 225, 233, 289, 309], "ζ = 1/2*": [50, 53, 64, 71, 72, 72, 79, 80, 80, 89, 94, 95, 96, 97, 99, 99, 108, 111, 118, 124, 125, 129, 133, 140, 198, 200, 228, 231, 290, 304], "ζ = 1": [58, 58, 60, 60, 68, 68, 75, 75, 80, 80, 87, 87, 101, 101, 110, 110, 112, 112, 117, 117, 125, 125, 131, 131, 201, 201, 230, 230, 294, 294]}}, "density_of_states": {"bin_width_cm-1": 20, "percent_of_modes": [0, 2, 6, 17, 21, 18, 16, 0, 0, 6, 0, 7, 0, 0, 5, 2]}, "mean_frequency_cm-1": 123, "mean_frequency_by_element_cm-1": {"Sr": 102, "Pd": 93, "Al": 226}, "debye_temperature_of_the_mean_frequency_K": 236, "widest_gap_cm-1": 56, "branch_groups": [{"branches": 24, "range_cm-1": [0, 140], "kinetic_energy_percent": {"Sr": 49, "Pd": 48}}, {"branches": 2, "range_cm-1": [194, 202], "kinetic_energy_percent": {"Al": 86}}, {"branches": 2, "range_cm-1": [225, 233], "kinetic_energy_percent": {"Al": 90}}, {"branches": 2, "range_cm-1": [289, 309], "kinetic_energy_percent": {"Al": 92}}], "zero_point_energy_meV_per_atom": 22.9, "vibrational_free_energy_meV_per_atom": {"50 K": 22, "100 K": 16, "200 K": -11, "298 K": -48, "600 K": -208, "1000 K": -479}, "vibrational_entropy_J_per_K_mol_atoms": {"50 K": 6.4, "100 K": 17.2, "200 K": 32.0, "298 K": 41.5, "600 K": 58.6, "1000 K": 71.2}, "isochoric_heat_capacity_J_per_K_mol_atoms": {"50 K": 11.6, "100 K": 19.1, "200 K": 23.1, "298 K": 24.0, "600 K": 24.7, "1000 K": 24.9}, "isochoric_specific_heat_at_298_K_J_per_g_K": 0.29, "mean_on_site_force_constant_N_per_m": {"Sr": 58, "Pd": 63, "Al": 87}, "rms_displacement_along_one_axis_at_298_K_Å": {"Sr": 0.112, "Pd": 0.112, "Al": 0.105}, "rms_displacement_along_one_axis_at_0_K_Å": {"Sr": 0.046, "Pd": 0.044, "Al": 0.057}, "rms_displacement_by_axis_at_298_K_Å": {"Sr": {"a": 0.109, "b": 0.116, "c": 0.109}, "Pd": {"a": 0.115, "b": 0.104, "c": 0.115}, "Al": {"a": 0.103, "b": 0.098, "c": 0.114}}}, "structure": {"cell": {"a": 10.397, "b": 15.699, "c": 6.044}, "sites": [["Sr", "16b", 0.082, 0.2008, 0], ["Pd", "16b", 0.0899, 0.1284, 0.4914], ["Al", "8a", 0, 0, 0.2781]], "relaxed_in": "r²SCAN", "starting_structure": "a measured one from the Crystallography Open Database"}, "ground_state": {"method": "r²SCAN", "program": "dft", "energy_above_hull_meV_per_atom": 0, "magnetic_order": "none"}, "notes_on_the_results": {"notes": ["The zone's boundary is listed only where a wave doubles the cell. The softest mode there has 54% of its kinetic energy on Pd and 40% on Sr, and moves the atoms mostly along c."]}, "run_times": {"this_property": ["r²SCAN single point, 72 runs: from 24 s (10 atoms, 480 k-points) to 4.1 min (20 atoms, 240 k-points) on 16 vCPUs, summing to 2.5 h.", "phonopy, phonon spectrum and thermal properties from given force constants (10 atoms): 2 s on 4 vCPUs (AMD EPYC).", "phonopy, phonon density of states from given force constants (10 atoms): 2 s on 4 vCPUs (AMD EPYC).", "phonopy, phonon dispersion from given force constants (10 atoms): 2 s on 4 vCPUs (AMD EPYC).", "Together these used 40 vCPU-hours."]}}